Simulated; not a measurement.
{"formula": "RbAg5Se3", "space_group": "P4/nbm", "property": "optical response and colour of a metal", "method": {"name": "r²SCAN", "program": "dft", "known_error": "In our tests on 21 metals, its reflectance near 633 nm missed the measured one by 4 percentage points in the median, but by 19 to 28 in copper, TiN and AuAl₂, and in an earlier test by 38 in VN."}, "notes": ["The spectrum is that of independent particles, without local fields or spin–orbit coupling. The free electrons' damping isn't calculated, but taken as 0.1 eV. The transitions between bands are smeared by 0.1 eV, and their lifetimes, which would smooth peaks and dips, are left out.", "A reflectance is a flat surface's at normal incidence, and the colour is that of its mirror reflection in daylight. They and ε are means over polarisations. The film is free-standing and has that mean ε, and the sunlight is AM1.5G. The sphere is far smaller than the wavelength, and a value for a range is a mean over photon energy.", "r²SCAN puts the filled d bands of Ag too high, so any transitions from them begin too low, in a true metal by some tenths of an eV.", "The remaining notes are on the crystal's structure and ground state.", "r²SCAN puts Cu's and Ag's filled d levels too high, so such a compound's gap is typically 0.6 to 1.1 eV too narrow, and can close."], "caution": "Some of these results are doubtful; see the notes after them.", "values": {"unscreened_plasma_energy_of_free_electrons_eV": null, "polarisation_of_plasmon_and_onset": "none, as they are those of the mean ε", "lowest_plasmon_eV": null, "interband_onset_eV": null, "reflectance_percent": {"450 nm": 30, "550 nm": 29, "633 nm": 28, "650 nm": 28}, "permittivity_at_633_nm": {"ε1": 9.5, "ε2": 3.4}, "interband_ε2": {"0.5 eV": 3.1, "0.75 eV": 2.6, "1 eV": 2.3, "1.25 eV": 2.3, "1.5 eV": 3.1, "2 eV": 3.5, "3 eV": 7.0, "5 eV": 8.2}, "colour_CIELAB": {"L*": 61, "a*": -1, "b*": -2, "C*": 2}, "sunlight_absorbed_by_an_opaque_piece_percent": 72, "daylight_through_a_10_nm_film_percent": 57, "width_of_hyperbolic_range_eV": 0.0, "absorption_of_a_small_sphere_in_water_um2_per_um3": {"400 to 700 nm": 6.4, "700 to 1350 nm": 2.3}, "mean_interband_ε2_from_800_to_2500_nm": 2.6}, "structure": {"origin_choice": 2, "cell": {"a": 6.001, "c": 11.458}, "sites": [["Rb", "2c", 0.75, 0.25, 0], ["Ag", "2b", 0.25, 0.25, 0.5], ["Ag", "8m", 0.0558, 0.9442, 0.3111], ["Se", "2d", 0.75, 0.25, 0.5], ["Se", "4g", 0.25, 0.25, 0.1758]], "relaxed_in": "r²SCAN", "starting_structure": "a measured one from the Crystallography Open Database"}, "ground_state": {"method": "r²SCAN", "program": "dft", "energy_above_hull_meV_per_atom": 7, "magnetic_order": "none"}, "notes_on_the_results": {"notes": ["In this method it is a semimetal, whose few free carriers depend on how the Fermi level is smeared. Their plasma energy comes out about 0.6 eV (0.6 across c and 0.5 along c), which is too rough to count as a value, and the plasmon gets none either.", "Up to 8 eV, the mean ε₂ of the transitions between bands has local peaks of 9.9 at 3.2 eV and 8.8 at 5.3 eV. It is already over 1 at 0.3 eV, the lowest energy that is looked at, so no onset is given.", "At 633 nm, depending on the polarisation, it reflects 27% across c and 30% along c, a contrast of 3 points.", "Between 0.5 and 5 eV, a small sphere of it in water absorbs with its most prominent peak at 3.80 eV, where its cross-section for each volume is 30 μm² per μm³ and ε is 0.84 + 7.1i for the polarisation that absorbs most. The sphere's plasmon needs ε₁ near −3.5 and a small ε₂.", "From 6.75 eV to 7.92 eV, ε₁ is negative for one polarisation and positive for another, and that is the widest of several such stretches. But to count as hyperbolic it has to be larger in size than ε₂ in both, and no such range is 0.05 eV wide. Within that stretch it comes nearest at 7.25 eV, where ε is −0.75 + 4.6i across c and 0.78 + 4.7i along c."]}, "run_times": {"this_property": ["r²SCAN single point with independent-particle optics (18 atoms, 150 k-points, 75-point k-mesh for the optics, 269 bands, k·p interpolation between the k-points): 3.0 min on 4 vCPUs (AMD EPYC)."]}}